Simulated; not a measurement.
{"formula": "LaScAs", "space_group": "P4/nmm", "property": "a calculation that gave no result", "of": {"calculation": "magnetocrystalline anisotropy", "settings": {"functional": "r2SCAN", "self-consistent": false}}, "method": {"name": "magnetocrystalline anisotropy, for the crystal as relaxed in r²SCAN+rVV10", "program": "dft"}, "notes": ["The remaining notes are on the crystal's structure and ground state.", "r²SCAN+rVV10 can give a metal moments that are too large, or that the real one lacks, and can choose the wrong order."], "caution": "The crystal's structure or ground state is in some doubt; see the notes after the results.", "structure": {"origin_choice": 2, "cell": {"a": 4.216, "c": 8.372}, "sites": [["La", "2c", 0.25, 0.25, 0.354], ["Sc", "2a", 0.75, 0.25, 0], ["As", "2c", 0.25, 0.25, 0.7671]], "relaxed_in": "r²SCAN+rVV10", "starting_structure": "a calculated one from the Alexandria database"}, "ground_state": {"method": "r²SCAN+rVV10", "program": "dft", "energy_above_hull_meV_per_atom": 33, "magnetic_order": "ferromagnetic", "kind_of_order_is_decided_in_this_method": false}, "notes_on_the_results": {"notes": ["The anisotropy is not settled, since the spins' response to spin–orbit coupling could not be solved.", "The remaining notes are on the crystal's structure and ground state.", "The magnetic order is undecided, since a rougher run with opposed spins, which are slight within the atomic spheres, ended near or below parallel spins and wasn't followed up."]}, "run_times": {"this_calculation": ["r²SCAN single point with force-theorem magnetic anisotropy, stopped by an error (6 atoms, 405 k-points, spin-polarised): 30 s on 16 vCPUs (AMD EPYC)."]}}